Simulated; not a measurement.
{"series": "Permittivity and gap: rutile TiO₂ with 1 Hf for Ti in 8 formula units, as a (hkl) film clamped to the lattice of RuO₂", "what_changes": "the film's plane", "about": "These values are gathered from the members' own records, and the series may have further members that aren't given here. A pair of members is compared in the methods that have both. The methods disagree on it if two put it in opposite orders, each by more than any stated margin, and it's otherwise too close to tell if one is within that margin. Signs are counted likewise. A percentage is null where the mean size is within the margin. Agreement between methods doesn't show that they're right.", "quantities": [{"quantity": "1000 over the static permittivity normal to the film", "methods_and_checks": ["DFT in VASP at 0 K, in small ordered cells, from structures that the learned potential PET-MAD proposed. Each functional has its own relaxations. A ferroelectric cell's permittivity is that of one frozen domain. So a dopant or strain that makes it more polar can lower it here, and yet raise it at room temperature, by bringing the Curie point nearer. No such permittivity has a check against measurements. Of the checks against measurements that bear on such cells, r²SCAN+rVV10 passed 1 and missed 4, as the members' records say. It missed the check of changes with doping and alloying. A doped cell is one arrangement in one shape of cell, either of which can decide the sign of a change. Undoped rutile TiO₂ is much too soft here. Its permittivity in r²SCAN+rVV10 is about 270 along a and 440 along c, against a measured 90 and 167 at room temperature, and 115 and 251 at 4 K (Samara and Peercy). So it probably turns polar too readily with strain or dopants. In PBEsol even the stress-free crystal distorts, by its vibration at (½, ½, ¼), which the real one doesn't."], "members": [{"note": "Its own record lists a doubt.", "r²SCAN+rVV10": 2.5, "PBEsol": 1.9, "LDA": 2.5}, {"note": "By formal charges, its ions' shifts give a polarisation in µC/cm² of 7.1 in r²SCAN+rVV10, 9.7 in PBEsol and 2.3 in the LDA. Its own record lists a doubt.", "r²SCAN+rVV10": 4.2, "PBEsol": 5.4, "LDA": 2.4}]}, {"quantity": "1000 over the mean static permittivity", "methods_and_checks": ["DFT in VASP at 0 K, in small ordered cells, from structures that the learned potential PET-MAD proposed. Each functional has its own relaxations. A ferroelectric cell's permittivity is that of one frozen domain. So a dopant or strain that makes it more polar can lower it here, and yet raise it at room temperature, by bringing the Curie point nearer. No such permittivity has a check against measurements. Of the checks against measurements that bear on such cells, r²SCAN+rVV10 passed 1 and missed 4, as the members' records say. It missed the check of changes with doping and alloying. A doped cell is one arrangement in one shape of cell, either of which can decide the sign of a change. Undoped rutile TiO₂ is much too soft here. Its permittivity in r²SCAN+rVV10 is about 270 along a and 440 along c, against a measured 90 and 167 at room temperature, and 115 and 251 at 4 K (Samara and Peercy). So it probably turns polar too readily with strain or dopants. In PBEsol even the stress-free crystal distorts, by its vibration at (½, ½, ¼), which the real one doesn't."], "members": [{"note": "Its own record lists a doubt.", "r²SCAN+rVV10": 4.3, "PBEsol": 3.7, "LDA": 4.0}, {"note": "By formal charges, its ions' shifts give a polarisation in µC/cm² of 7.1 in r²SCAN+rVV10, 9.7 in PBEsol and 2.3 in the LDA. Its own record lists a doubt.", "r²SCAN+rVV10": 1.3, "PBEsol": 3.2, "LDA": 1.7}]}, {"quantity": "the permittivity between fields of ±1 MV/cm normal to the film", "methods_and_checks": ["DFT in VASP at 0 K, in small ordered cells, from structures that the learned potential PET-MAD proposed. Each functional has its own relaxations. Of the checks against measurements that bear on such cells, r²SCAN+rVV10 passed none and missed 1, as the members' records say. A doped cell is one arrangement in one shape of cell, either of which can decide the sign of a change."], "members": [{"note": "Its own record lists a doubt.", "r²SCAN+rVV10": 245.0, "PBEsol": 299.0, "LDA": 216.0}, {"note": "The field switches it in every functional. Its own record lists a doubt.", "r²SCAN+rVV10": 312.0, "PBEsol": 336.0, "LDA": 285.0}]}, {"quantity": "the gap, in eV", "methods_and_checks": ["DFT in VASP at 0 K, in small ordered cells, from structures that the learned potential PET-MAD proposed. Each functional has its own relaxations, but for the hybrids and any G₀W₀, which are on the r²SCAN+rVV10 structures. Of the checks against measurements that bear on such cells, HSE06 passed 1 and missed none, as the members' records say. A doped cell is one arrangement in one shape of cell, either of which can decide the sign of a change."], "members": [{"note": "Its own record lists a doubt.", "r²SCAN+rVV10": 2.35, "PBEsol": 1.97, "LDA": 1.95, "HSE06": 3.54, "dielectric-dependent hybrid": 3.2}, {"note": "Its own record lists a doubt.", "r²SCAN+rVV10": 2.35, "PBEsol": 2.0, "LDA": 1.93, "HSE06": 3.58, "dielectric-dependent hybrid": 3.21}]}]}